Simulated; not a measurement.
{"formula": "LiSr4Si4N8F", "space_group": "P4nc", "property": "band gap", "method": {"name": "HSE06, without phonons or spin–orbit coupling, but for the values that name the coupling", "program": "dft", "known_error": "In our tests on 150 semiconductors to which it gave 1 to 4 eV, HSE06 missed the measured gap by 0.3 eV on average, and was up to about 1 eV too narrow in ionic ones."}, "values": {"band_gap_eV": 3.53, "gap_type": "direct", "valence_top_at": "Γ", "conduction_bottom_at": "Γ", "least_direct_gap_eV": 3.53, "band_gap_with_spin_orbit_eV": 3.53}, "structure": {"cell": {"a": 9.319, "c": 5.5}, "sites": [["Li", "2a", 0, 0, -0.0009], ["Sr", "8c", 0.0561, 0.2667, 0.4102], ["Si", "8c", 0.1196, 0.7702, 0.9077], ["N", "8c", 0.0644, 0.2085, 0.9142], ["N", "8c", 0.1729, 0.675, 0.6568], ["F", "2a", 0, 0, 0.371]], "relaxed_in": "r²SCAN", "starting_structure": "a calculated one from the Materials Cloud three-dimensional crystals database, as copied in the data set Massive Atomic Diversity"}, "ground_state": {"method": "r²SCAN", "program": "dft", "energy_above_hull_meV_per_atom": 0, "band_gap_eV": 2.74, "magnetic_order": "none"}, "notes_on_the_results": {"notes": ["Spin–orbit coupling doesn't change the gap in r²SCAN on this structure, and so is taken not to change HSE06's."]}, "run_times": {"this_property": ["HSE06 single point with band energies (36 atoms, 36 k-points, bands at 4 k-points): 54 s on 16 vCPUs (AMD EPYC).", "r²SCAN+SOC single point with band energies (36 atoms, 24 k-points, with a search for the band edges over many further k-points): 2.5 min on 16 vCPUs (AMD EPYC).", "Together these used 55 vCPU-minutes.", "Of these, the runs added for a study of the band edges with spin–orbit coupling (methods run: r²SCAN+SOC) used 41 vCPU-minutes.", "A calculation may also rest on runs that weren't added for it."]}}